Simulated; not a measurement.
{"step": "WOCl4* + Si* → WOCl3* + SiCl*", "covered_by": "O*, 15 in the cell, or 12.1 a nm²", "face": "tetragonal WSi₂(112)", "about": "Part of a network of reactions for the thermal atomic layer deposition of WSi2 on itself. The slab was cut from the crystal at rev-vdW-DF2's lattice (a = 3.226, c = 7.858 Å), and is 8.4 Å thick, with its lowest 57% of atoms held and Si outermost. In rev-vdW-DF2 it had the lowest surface energy of 19 endings of 9 low-index faces that aren't polar, each in its smallest cell, at chemical potentials midway between those of the film's equilibria with its two neighbouring solids. In rev-vdW-DF2's tests of this slab with Cl, CO and an adatom, a finer k-mesh than the energies' moved an energy of adsorption by up to 0.005 eV (0.3%), a wider cell (where the site was the same) by 0.04 eV (2.4%), and more held layers by 0.09 eV (5.5%), where the percentages are of those energies' mean size. Its outer atoms shift off their symmetric places, in patterns that lie within 0.02 eV a cell of one another. The film is taken to be this form of the crystal, though it may grow in another, or be amorphous.", "method": "Plane-wave PAW DFT in our DFT code. rev-vdW-DF2 made the structures and vibrations, from starts that learned potentials proposed, and r²SCAN+rVV10, optB88-vdW and RPBE are single points on those structures. optB88-vdW is close kin to rev-vdW-DF2, so their agreement shows little. RPBE has no dispersion, so it binds large fragments too weakly, to the slab and to each other. A star marks what is adsorbed. Energies are electronic, with no zero-point energy unless they say so. PET-MAD ran with D3 dispersion. The slab is W24Si60, with its lowest 48 atoms held, in a cell of 1.24 nm² by 27.5 Å, with a dipole correction. Its k-mesh is 2×2 shifted for structures and 3×3 for energies, which are extrapolated from a Gaussian smearing of 0.2 eV. Each energy had a search for lower electronic states. rev-vdW-DF2's also tested for a magnet, and the other methods have spin only where it found one. In a bond or a structure the slab's atoms are marked (s) and the layer's (l), and z is from the slab's highest atom under the layer alone. Atoms count as bonded within 1.22 times the sum of their covalent radii plus 0.1 Å, and hollows of different stacking aren't told apart. Wavenumbers are with the slab held still, so by the reduced mass the stretch of a bond to one of its atoms is too low, by up to about half where that atom is much the lighter. The layer is held still too, so the stretch of a heavy atom's bond to one of its light atoms can be several times too low. The layer's copies are spectators, and whatever the equation names is added to them. Every structure has that same count, which stay whole on the slab but are arranged anew, and its energy is taken against the layer alone, as its own search arranged it, which needn't be the lowest way. What is added can squeeze the spectators into the rest of a small cell, which can cost more than on a wide face at this coverage. Only a metal atom that is added, bare or in a complex, may bond to spectators, and not if one of its ligands is their like. Any other bond to one counts as another species, and so as another step. Whether such a layer would form, or last at a process's temperature, isn't tested here. Each reactant and product is at its lowest found, in a cell of its own with the whole layer. But WOCl4* was sought by landing the free molecule, so a lower form may lie behind a barrier. A path may pass through such a form, and the values still count from the given one.", "the_layer_alone_in_rev-vdW-DF2": {"copies_by_their_bonds": {"O to 2 Si": 9, "O to 2 Si and 1 W": 6}, "copies_under_a_slab_atom": 3, "it_rebuilds_the_face": "It moves atoms of the slab by up to about 1.4 Å."}, "search": "The learned potential PET-MAD began 36 scans and 80 guesses with the bonds half made, tried tops in 208 further arrangements of the spectators, and refined the lowest. A further search put DFT's top on the clean face among the spectators. Another search began from a low pose of WOCl4* that DFT had relaxed. DFT tried only the lowest few paths, and a lower one may exist. Moves between sites, of the spectators too, are taken to be faster than the step.", "known_errors": ["Against 15 barriers of small molecules on Ru, Rh, Ir and NiAl, derived from measurements (three are those of functionals that match molecular beams, one of them RPBE), the mean absolute error was 0.41 eV (46% of the mean size) in rev-vdW-DF2, 0.50 (55%) in r²SCAN+rVV10, 0.35 (39%) in optB88-vdW and 0.16 (18%) in RPBE. On average rev-vdW-DF2 put the 7 from the gas 0.56 eV (77%) too low, the 5 splittings on the surface 0.29 eV (31%) too low and the 3 recombinations 0.28 eV (22%) too high. In rev-vdW-DF2, 29 differences between them of over 0.2 eV (0.87 on average) were 58% off, and 86% had the right sign. So rev-vdW-DF2 missed our pass mark (0.2 eV and 25%, with differences under 50% off and 85% right in sign). RPBE met it. Trends between faces are barely tested. No measured case had a halogen, a precursor or a large ligand, or was on Mo or a silicide.", "In all 26 whole reactions that were checked against tabulated enthalpies (of metal halides, carbonyls and RuO₄), all four methods put the way from the gaseous precursor to the film too far uphill, by a mean 1.6 to 1.9 eV a molecule (47% to 57% of the mean size). Their spread doesn't show this error, and how it's shared among the steps is unknown.", "That check is of clean faces. Among spectators only two values were checked, water's binding among O on Ru and CO's barrier to burning among O on Rh (with 0.44 of a layer, against the measured 0.5), and the mean absolute error was 0.18 eV (20% of the mean size) in rev-vdW-DF2, 0.33 (37%) in r²SCAN+rVV10, 0.18 (21%) in optB88-vdW and 0.27 (30%) in RPBE. These are too few for a pass.", "A lower arrangement may exist. A fragment that is no step's reactant has seldom had such a start.", "Of 161 random states and tops on covered faces, a search twice as long from another seed found one lower by over 0.1 eV for 29 (18%), by 1.12 eV at most, and only a higher one for 25. It found one for 1 of the 2 that had none.", "In 14 random cases with no spin in the narrower cells, VASP's r²SCAN+rVV10 gave the saddles' heights over their two ends within 0.008 eV of this program's on average (1.0% of their mean size), and 0.04 eV at worst."], "outcome": "The top is a saddle that was converged on DFT's forces, with a negative curvature along its mode. DFT relaxations from its two sides gave the structures before and after it. Those could stop at 0.05 eV/Å, so either may be a shelf and no true minimum.", "top_above_the_reactants_eV": {"covered": {"rev-vdW-DF2": 4.96, "r²SCAN+rVV10": 5.37, "optB88-vdW": 5.06, "RPBE": 5.51, "range": "0.55 eV, 11% of their mean size (0.41 eV without RPBE)"}, "clean": {"rev-vdW-DF2": 0.46, "r²SCAN+rVV10": 0.48, "optB88-vdW": 0.56, "RPBE": 0.6}}, "top_above_the_products_eV": {"covered": {"rev-vdW-DF2": 4.03, "r²SCAN+rVV10": 4.83, "optB88-vdW": 3.73, "RPBE": 3.99, "range": "1.10 eV, 27% of their mean size (1.10 eV without RPBE)"}, "clean": {"rev-vdW-DF2": 1.08, "r²SCAN+rVV10": 1.31, "optB88-vdW": 1.14, "RPBE": 1.05}}, "reaction_energy_eV": {"clean": {"rev-vdW-DF2": -0.62, "r²SCAN+rVV10": -0.84, "optB88-vdW": -0.58, "RPBE": -0.45}}, "rates": {"about": "By transition-state theory, at kT/h over the highest in free energy of the top and the two sides, with no tunnelling, diffusion or count of equivalent paths. Where two fragments meet, a constant is per site, and is to be multiplied by both coverages. The adsorbate's atoms vibrate harmonically on a rigid slab, with imaginary modes and those under 50 cm⁻¹ raised to that, which understates the entropy of what is loosely bound. They leave out the layer's own vibrations and the entropy of its arrangements.", "°C": [200, 300, 400], "forward": {"rev-vdW-DF2_zero_point_change_to_the_top_eV": -0.01, "rev-vdW-DF2_prefactor_over_the_top_at_300_°C_per_s": "2.1e+12", "log10_rate_constant_per_s": {"rev-vdW-DF2": [-40.5, -31.2, -24.7], "r²SCAN+rVV10": [-44.8, -34.8, -27.8], "optB88-vdW": [-41.5, -32.1, -25.5], "RPBE": [-46.3, -36.0, -28.8], "range": [5.8, 4.8, 4.1], "range_without_RPBE": [4.3, 3.6, 3.1]}}}, "in_rev-vdW-DF2": {"apart": {"WOCl4*": "Cl to 1 Si; O to 1 Si", "Si*": "Si to 4 Si and 1 W", "WOCl3*": "W to 5 Si and 2 W; Cl to 1 Si (×3); O to 1 Si and 1 W", "SiCl*": "Si to 3 Si and 2 W"}, "along_the_path": {"before": {"eV_against_the_top_on_the_structures_mesh": -0.5, "parting_W1–Cl4_Å": 2.25, "forming_Cl4–Si7_Å": 3.11, "bonded": "W to 1 Si; Cl to 1 Si; O to 1 Si; Si to 3 Si"}, "top": {"eV_against_the_top_on_the_structures_mesh": 0.0, "parting_W1–Cl4_Å": 3.21, "forming_Cl4–Si7_Å": 2.15, "bonded": "W to 1 Si; Cl to 1 Si; O to 1 Si; Si to 3 Si"}, "after": {"eV_against_the_top_on_the_structures_mesh": -0.74, "parting_W1–Cl4_Å": 5.63, "forming_Cl4–Si7_Å": 2.08, "bonded": "W to 1 Si; Cl to 1 Si; O to 1 Si; Si to 3 Si"}}, "at_the_top": {"bonds_to_the_slab_Å": {"W1–Si(s)": [2.63], "Cl5–Si(s)": [2.19], "O6–Si(s)": [1.77], "Si7–Si(s)": [2.3, 2.38, 2.85]}, "own_bonds_Å": {"W1–Cl2": 2.3, "W1–Cl3": 2.3, "W1–Cl5": 2.41, "W1–O6": 1.83, "Cl4–Si7": 2.15}, "bader_charge_e": -0.86, "bader_charges_e": {"W1": 1.84, "Cl2": -0.45, "Cl3": -0.47, "Cl4": -0.68, "Cl5": -0.6, "O6": -1.19, "Si7": 0.68}, "work_function_eV": {"the_layer_alone": 5.66, "with_it": 5.45}, "moment_of_the_cell_μB": 0.73, "wavenumbers_cm-1": "70i 51 53 60 84 92 104 110 137 153 162 250 268 275 291 332 342 361 408 439 702", "to_the_nearest_spectators_Å": ["Cl5–O(l) 2.90", "Cl5–O(l) 2.98", "Cl5–O(l) 3.14"], "structure_Å": "W1 0.00 0.00 2.26; Cl2 -0.64 0.78 4.33; Cl3 -0.87 -2.08 2.72; Cl4 -3.19 0.34 2.35; Cl5 2.20 -0.94 2.51; O6 0.19 1.60 1.38; Si7 -4.61 1.02 0.90; Si(s) -0.63 -0.74 -0.19; Si(s) 2.99 -1.08 0.47; Si(s) -0.52 2.42 -0.02; Si(s) -3.32 2.63 -0.28; Si(s) -6.96 1.87 -0.47; Si(s) -4.78 -0.71 -0.60; O(l) 2.47 0.33 -0.08; O(l) 4.60 -1.09 0.75; O(l) 2.31 -2.38 -0.28"}}, "notes": ["WOCl4* is bound differently on the clean face (W to 1 Si and 1 W; Cl to 1 Si; O to 1 Si), so the two faces' values are of unlike states."], "doubts": ["Some of these results are doubtful; see the notes after them."], "notes_on_the_results": {"doubts": ["WOCl4*, with the layer, moves an atom of the slab by about 1.43 Å, so it doesn't simply lie on the face as that was cut.", "On PET-MAD 14 of 112 starts of WOCl4* broke up, so it may split where it reaches the slab, as most of those starts put it in a ready hole in the layer. Its state is only the lowest that stayed whole.", "In rev-vdW-DF2 1 of 5 starts of WOCl4* on the clean face didn't stay as they were. The lowest of those became WOCl2* + 2 Cl*, 1.57 eV below the given state, which may be short-lived.", "Si*, with the layer, moves an atom of the slab by about 1.56 Å, so it doesn't simply lie on the face as that was cut.", "WOCl3*, with the layer, moves an atom of the slab by about 1.87 Å, so it doesn't simply lie on the face as that was cut.", "In rev-vdW-DF2 1 of 2 starts of WOCl3* didn't stay as they were. The lowest of those moved an atom of the surface by 2.1 Å, 0.12 eV below the given state, which may be short-lived.", "WOCl3* on the clean face moves an atom of the slab by 1.48 Å, so it doesn't simply lie on the face as that was cut.", "In rev-vdW-DF2 2 of 5 starts of WOCl3* on the clean face didn't stay as they were. The lowest of those became WOCl2* + Cl*, 0.33 eV below the given state, which may be short-lived.", "SiCl*, with the layer, moves an atom of the slab by about 1.77 Å, so it doesn't simply lie on the face as that was cut.", "In rev-vdW-DF2 2 of 4 starts of SiCl* didn't stay as they were. The lowest of those bonded to a spectator, or changed or pushed off one, 0.59 eV above the given state.", "The top, with the layer, moves an atom of the slab by about 1.6 Å, so it doesn't simply lie on the face as that was cut."]}, "run_times": ["a search for a fragment's layers with the learned potential PET-MAD (113 atoms): 4,256 s on 16 vCPUs (AMD EPYC).", "anneals by molecular dynamics, and relaxations with a learned potential, and not DFT (99 atoms): 131 s on one shared H100.", "relaxations with a learned potential, and not DFT (99 atoms): 2 s on one shared H100.", "rev-vdW-DF2 relaxation of a slab in our DFT code, 3 runs (99 atoms): 96 to 130 s each on 16 vCPUs (AMD EPYC).", "rev-vdW-DF2 single point on a slab in our DFT code, with a search for lower electronic states, 3 runs (99 atoms): 46 to 852 s each on 16 vCPUs (AMD EPYC, Intel Xeon).", "a search for a fragment's poses with the learned potential PET-MAD (90 atoms): 871 s on 16 vCPUs (AMD EPYC).", "a search for a step's saddles with the learned potential PET-MAD, 4 runs (91 to 106 atoms): 2,811 to 5,586 s each on 16 vCPUs (AMD EPYC).", "a search for a fragment's poses among spectators with the learned potential PET-MAD (105 atoms): 1,786 s on 16 vCPUs (AMD EPYC).", "rev-vdW-DF2 search for a saddle and its ends in our DFT code, with the learned potential PET-MAD choosing the steps, 4 runs (106 atoms): 319 to 2,699 s each on 16 vCPUs (AMD EPYC, Intel Xeon).", "r²SCAN+rVV10 single point on a slab in our DFT code, with a search for lower electronic states (99 atoms): 189 s on 16 vCPUs (Intel Xeon).", "optB88-vdW single point on a slab in our DFT code, with a search for lower electronic states (99 atoms): 38 s on 16 vCPUs (AMD EPYC).", "RPBE single point on a slab in our DFT code, with a search for lower electronic states (99 atoms): 38 s on 16 vCPUs (AMD EPYC).", "rev-vdW-DF2 single point on a slab in our DFT code, with a search for lower electronic states (106 atoms): 216 s on 32 vCPUs (AMD EPYC).", "r²SCAN+rVV10 single point on a slab in our DFT code, with a search for lower electronic states (106 atoms): 626 s on 32 vCPUs (AMD EPYC).", "optB88-vdW single point on a slab in our DFT code, with a search for lower electronic states (106 atoms): 214 s on 32 vCPUs (AMD EPYC).", "RPBE single point on a slab in our DFT code, with a search for lower electronic states (106 atoms): 121 s on 32 vCPUs (AMD EPYC).", "rev-vdW-DF2 force constants of an adsorbate by finite differences in our DFT code, 2 runs (106 atoms): 790 to 1,437 s each on 16 vCPUs (Intel Xeon)."]}